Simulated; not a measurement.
{"formula": "Fe(H2PO4)3", "space_group": "R-3c", "property": "lattice thermal conductivity", "of": {"temperature_K": 300}, "method": {"name": "the phonons' Boltzmann equation by relaxation times, with three-phonon and isotope scattering but none by spins, and wave-like tunnelling between branches, on forces from r²SCAN+U", "program": "The DFT code and phono3py 4.13, with our own scripts for the force constants", "known_error": "In our tests near 300 K, some in PBEsol, crystals that were too anharmonic for this method or had imaginary modes came out at 0.3 to 4 times the measured value."}, "notes": ["The crystal is taken as perfectly ordered, and any mixing of its elements on one kind of site, as in a solid solution, would usually lower the conductivity, and greatly if their masses differ widely.", "The forces are those of the antiferromagnetic state that was calculated, at 0 K. Heat that the spins carry is left out, and so is their scattering of phonons. That scattering would lower the lattice's part, above all where the spins are disordered. In our test at 300 K, MnF₂, MnO and MnTe, and NiO and Fe₂O₃ with a U, came out at 0.7 to 1.4 times their measured conductivities, but Cr₂O₃ at 3.4 times.", "Hydrogen's zero-point motion is large, and its effect on the force constants is left out. An element's sites are numbered in the order in which the structure lists them.", "The remaining notes are on the crystal's structure and ground state.", "In our tests on oxides, the gap in r²SCAN with a U missed measured ones by 0.5 eV on average, and was about as often too wide as too narrow.", "r²SCAN+U can choose the wrong magnetic order, or give one to a crystal that really has none."], "caution": "Some of these results are doubtful; see the notes after them.", "values": {"conductivity_W_per_m_K": null}, "structure": {"cell": {"a": 9.043, "c": 22.833}, "sites": [["Fe", "6b", 0, 0, 0], ["H", "36f", 0.1398, 0.2626, 0.386], ["P", "18e", 0.4537, 0, 0.25], ["O", "36f", 0.0634, 0.4235, 0.5369], ["O", "36f", 0.0546, 0.2017, 0.0516]], "relaxed_in": "r²SCAN+U (U = 2.5 eV on Fe)", "starting_structure": "a calculated one from the Materials Project"}, "ground_state": {"method": "r²SCAN+U", "program": "dft", "energy_above_hull_meV_per_atom": 22, "magnetic_order": "antiferromagnetic"}, "notes_on_the_results": {"notes": ["The conductivity isn't settled, since the fitted force constants give imaginary phonons, among them one of 17i cm⁻¹ at Γ, with 84% of its kinetic energy on O (83% on O1), so the crystal may be unstable at 0 K in this method, though the error from the fit or the k-points can be as large in a soft mode.", "With the imaginary modes simply left out, phono3py gives 7.1 W/(m K) at 300 K, as a mean over directions, with principal values from 7.0 to 7.2. That is by relaxation times and tunnelling, and without four-phonon scattering. It may be far off, and counts as no value. In our test in DFT, five real crystals with modes of up to 110i cm⁻¹ came out at 0.3 to 1.9 times their measured conductivities.", "Its harmonic spectrum, by frozen waves, leaves it unsettled whether any mode is imaginary. The lowest came out at 19i cm⁻¹ at Γ.", "The remaining notes are on the crystal's structure and ground state.", "The crystal's relaxation moved far from the starting structure."]}, "run_times": {"this_property": ["Drawing of randomly displaced supercells: 4 s on 4 vCPUs (AMD EPYC).", "r²SCAN+U single point, 36 runs (spin-polarised): from 17 s (132 atoms, 2 k-points) to 98 s (220 atoms, 4 k-points) on 16 vCPUs (AMD EPYC), summing to 25 min.", "PBEsol+U single point (44 atoms, 16 k-points, spin-polarised): 15 s on 4 vCPUs (AMD EPYC).", "PBEsol+U single point (44 atoms, 108 k-points, spin-polarised): 17 s on 16 vCPUs (AMD EPYC).", "PBEsol+U relaxation (44 atoms, 16 k-points, spin-polarised, 7 steps): 16 s on 16 vCPUs (AMD EPYC).", "PBEsol+U single point with band energies, 2 runs (44 atoms, 108 k-points, spin-polarised): 27 s (bands at 21 k-points) and 30 s (bands at 35 k-points) on 16 vCPUs (AMD EPYC).", "PBEsol+U DFPT permittivity and Born charges with their ground state (44 atoms, 3×3×3 k-mesh, further k-points of its own for the field's response, spin-polarised): 51 s on 16 vCPUs (AMD EPYC).", "phono3py, harmonic phonons, after a fit of force constants to given forces (44 atoms, 225 q-points): 2.0 min on 16 vCPUs (AMD EPYC).", "phono3py, phonon Boltzmann transport by relaxation times with three-phonon scattering, after a fit of force constants to given forces (44 atoms, 225 q-points): 8.4 min on 16 vCPUs (AMD EPYC).", "Together these used 10 vCPU-hours."]}}